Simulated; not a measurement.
{"formula": "KLa2GaO5", "space_group": "I4/mcm", "property": "effective masses", "method": {"name": "r²SCAN without spin–orbit coupling or phonons, as the bare bands' conductivity masses, averaged over each edge's carriers at 300 K", "program": "The DFT code and BoltzTraP2 26.3.1", "known_error": "In our tests against HSE06 with spin–orbit coupling, r²SCAN's mean masses were 8% off for the electrons of 12 semiconductors and 13% off for the holes of nine, which were mostly too light."}, "notes": ["A carrier's mass is the harmonic mean over directions.", "The distance to the next band is the least at one k-point, among the states within 0.1 eV of the edge.", "Coordinates of k are in the reciprocal axes of the conventional cell.", "The remaining notes are on the crystal's structure and ground state.", "The gap in r²SCAN is typically 20 to 30% too narrow, by our tests."], "structure": {"cell": {"a": 6.954, "c": 11.285}, "sites": [["K", "4a", 0, 0, 0.25], ["La", "8h", 0.1828, 0.6828, 0], ["Ga", "4b", 0, 0.5, 0.25], ["O", "4c", 0, 0, 0], ["O", "16l", 0.1357, 0.6357, 0.3635]], "relaxed_in": "r²SCAN", "starting_structure": "a calculated one from the Alexandria database"}, "values": {"electron_mass_mₑ": 1.5, "electron_masses_by_direction_mₑ": {"in the ab plane": 1.1, "along c": 14}, "electron_density_of_states_mass_mₑ": 2.6, "effective_density_of_conduction_states_at_300_K_per_cm3": 1.1e+20, "conduction_bottom_at": "zone-boundary point k = (0, 0, 1)", "distance_to_the_next_conduction_band_eV": 0.26, "hole_mass_mₑ": 2.0, "hole_masses_by_direction_mₑ": {"in the ab plane": 2.0, "along c": 2.0}, "hole_density_of_states_mass_mₑ": 2.0, "effective_density_of_valence_states_at_300_K_per_cm3": 6.9e+19, "valence_top_at": "zone-boundary point k = (0, 0, 1)", "distance_to_the_next_valence_band_eV": 0.06}, "ground_state": {"method": "r²SCAN", "program": "dft", "energy_above_hull_meV_per_atom": 37, "magnetic_order": "none"}, "run_times": {"this_property": ["r²SCAN single point with band energies, 3 runs (18 atoms, 32 k-points): from 12 s (bands at 1 k-point) to 22 s (bands at 16 k-points) on 4 vCPUs (Intel Xeon), summing to 53 s.", "r²SCAN single point with band energies, 4 runs (18 atoms, 32 k-points): from 12 s (bands at 246 k-points) to 28 s (bands at 320 k-points) on 16 vCPUs, summing to 76 s.", "BoltzTraP2, band interpolation and Boltzmann transport (18 atoms, 6 bands, 415 irreducible k-points): 20 s on 4 vCPUs (Intel Xeon).", "Together these used 25 vCPU-minutes."]}}